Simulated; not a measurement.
{"formula": "RbNi2Te3", "space_group": "P-3m1", "property": "orbital make-up of the electronic states", "method": {"name": "r²SCAN+rVV10, with Löwdin's projections of the states", "program": "our DFT code", "known_error": "In our tests on 61 crystals, our DFT code and VASP agreed within 0.05 eV on a centre and 1 point on a share nine times in ten, but another choice of orbitals often changes a share by 10 to 60% of itself, and typically moves a centre by 0.1 eV, or by 0.3 for an early metal's d and 0.7 for a metal's p."}, "notes": ["Our DFT code projects the states on free atoms' orbitals, made orthogonal by Löwdin's method, and our own script averages over energy, so counts and shares are approximate.", "A shell's centre is the mean energy of the middle 80% of its filled states, over all its element's atoms, and its marks are the means around their 10% and 90% points. Its count includes its share of the bonds, so a formally empty shell has one too.", "Energies are from the valence-band top, and states are counted down to −12 eV, or −17 for Rb 4p, Te 5s and Te 5p. A shell may have gaps between its marks, so its centre is a mean and needn't be a level. Weight in a distant band can pull a mark far out, and the centre too.", "The shares of the highest filled and the lowest empty state are means over any states that are degenerate with them. Those within 0.3 eV can differ, since a flatter band nearby can outweigh that state.", "The rest of the states lies in shells that aren't named, such as most elements' outer s, or in no orbital, as between the atoms. Most metals' empty p shells aren't projected on, so their neighbours' counts and shares take in part of that weight.", "These states are calculated without spin–orbit coupling, which would split Rb 4p and Te 5p.", "The remaining notes are on the crystal's structure and ground state.", "Without spin–orbit coupling, a narrow gap in r²SCAN+rVV10 of a compound of Sb, Te, Hg or Tl can be too wide as well as too narrow."], "values": {"filled_shells": {"Rb 4p": {"electrons_per_atom": 6.0, "centre_eV": -11.92, "lower_mark_eV": -12.1, "upper_mark_eV": -11.7}, "Ni 3d": {"electrons_per_atom": 8.9, "centre_eV": -1.77, "lower_mark_eV": -3.5, "upper_mark_eV": -0.8}, "Te 5s": {"electrons_per_atom": 1.8, "centre_eV": -11.51, "lower_mark_eV": -12.8, "upper_mark_eV": -8.5}, "Te 5p": {"electrons_per_atom": 4.5, "centre_eV": -3.18, "lower_mark_eV": -5.2, "upper_mark_eV": -0.8}}, "shares_within_0.3_eV_of_the_valence_band_top_percent": {"Te 5p": 67, "Ni 3d": 27, "Te 5s": 1, "the rest": 5}, "shares_within_0.3_eV_of_the_conduction_band_bottom_percent": {"Te 5p": 52, "Ni 3d": 35, "Te 5s": 4, "the rest": 9}, "shares_of_the_highest_filled_state_percent": {"Te 5p": 76, "Ni 3d": 19, "Te 5s": 1, "the rest": 4}, "shares_of_the_lowest_empty_state_percent": {"Te 5p": 47, "Ni 3d": 40, "Te 5s": 5, "the rest": 9}}, "structure": {"cell": {"a": 7.563, "c": 6.932}, "sites": [["Rb", "2d", "1/3", "2/3", 0.3682], ["Ni", "1a", 0, 0, 0], ["Ni", "3e", 0.5, 0, 0], ["Te", "6i", 0.1708, 0.8292, 0.8188]], "relaxed_in": "r²SCAN+rVV10", "starting_structure": "a calculated one from the Alexandria database"}, "ground_state": {"method": "r²SCAN+rVV10", "program": "our DFT code", "energy_above_hull_meV_per_atom": 49, "magnetic_order": "none"}, "notes_on_the_results": {"notes": ["The highest energy at which Rb 4p holds most of the states is −11.72 eV, with no empty range between that and the next filled states."]}, "run_times": {"this_property": ["Our DFT code, r²SCAN+rVV10 single point with density of states (12 atoms, 5×5×5 k-mesh, 648-point k-mesh for the density of states): 33 s on 16 vCPUs (Intel Xeon)."]}}